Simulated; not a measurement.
{"formula": "Sr2ZnP2", "space_group": "Cmc2_1", "property": "point defect", "of": {"defect": "Zn on P's site", "site": ["P", "4a", 0, 0.165, 0.7215]}, "method": {"name": "DD-RSH-CAM supercell at one k-point, with the atoms held where r²SCAN+rVV10 left them after a search in PBEsol, and corrected for its size", "program": "VASP 6.6.1, with our DFT code for the band gap and the permittivities, and pydefect 0.10.1 for the correction"}, "notes": ["Charges from +3 to −3 were calculated, in a supercell of 50 atoms whose images lie 11.1 Å apart. There, at one mean-value k-point, away from Γ, VASP relaxed 26 defect structures with PBEsol, and then, with r²SCAN+rVV10, the best at each charge that the defect held. A relaxation stops, often at its first step in the second functional, once it is predicted to gain under 4 meV more in the first or 8 meV in the second, and that gain is counted. One that runs out of steps may have up to 50 meV left. The size correction (after Kumagai and Oba) uses a static permittivity of 14.3 to 18.2 by axis. Of two sites it is on the one that is lowest at a charge of −3, by 0.57 eV in PBEsol. Its other charges were started only there, and on another site its levels may differ.", "The remaining notes are on the crystal's structure and ground state.", "The gap in r²SCAN+rVV10 is typically 20 to 30% too narrow, by our tests."], "caution": "Some of these results are doubtful; see the notes after them.", "structure": {"cell": {"a": 4.197, "b": 16.093, "c": 7.395}, "sites": [["Sr", "4a", 0, 0.0348, 0], ["Sr", "4a", 0, 0.2064, 0.3281], ["Zn", "4a", 0, 0.4054, 0.1412], ["P", "4a", 0, 0.165, 0.7215], ["P", "4a", 0, 0.4385, 0.7982]], "relaxed_in": "r²SCAN+rVV10", "starting_structure": "a calculated one from the Alexandria database"}, "values": {"host_band_gap_eV": 1.67, "stable_charges": [3, 1, 0, -1, -2], "further_charges_may_be_stable": true, "transition_levels": [{"charges": "+3/+1", "above_valence_band_eV": 0.38, "below_conduction_band_eV": 1.29}, {"charges": "+1/0", "above_valence_band_eV": 0.71, "below_conduction_band_eV": 0.96}, {"charges": "0/-1", "above_valence_band_eV": 1.07, "below_conduction_band_eV": 0.6}, {"charges": "-1/-2", "above_valence_band_eV": 1.59, "below_conduction_band_eV": 0.08}]}, "ground_state": {"method": "r²SCAN+rVV10", "program": "our DFT code", "energy_above_hull_meV_per_atom": 0, "magnetic_order": "none"}, "notes_on_the_results": {"notes": ["VASP then ran DD-RSH-CAM on seven of the defect's structures and on the perfect cell, with the atoms held. Those are the states that were stable in r²SCAN or might become so, and the hybrid hasn't tested any other charge. The valence-band top is the perfect cell's highest level, moved by r²SCAN's step from its k-point to the true top, and the gap of 1.7 eV is DD-RSH-CAM's by our DFT code. DD-RSH-CAM's share of exact exchange falls from 100% at short range to 12% at long range, which is the inverse of the crystal's electronic permittivity, and is half way between at 0.4 Å.", "As the Fermi level rises through the gap, the defect's charge goes from +3 to +1, then 0, then −1, then −2. (+3/+1) lies 0.38 eV above the valence-band top and 1.29 eV below the conduction-band bottom. It takes more than one electron at once, but there the charge +2 lies 0.02 eV higher, so near that a negative U isn't shown. (+1/0) lies 0.71 eV above the valence-band top and 0.96 eV below the conduction-band bottom. (0/−1) lies 1.07 eV above the valence-band top and 0.60 eV below the conduction-band bottom. (−1/−2) lies 1.59 eV above the valence-band top and 0.08 eV below the conduction-band bottom.", "Counting from the valence-band top, the study from r²SCAN+rVV10's energies, in HSE06's gap of 1.5 eV, has (+3/+1) at 0.26 eV; (+1/0) at 0.63 eV; (0/−1) at 0.95 eV; (−1/−2) at 1.46 eV. That puts (+3/+1) 1.29 eV, (+1/0) 0.91 eV, (0/−1) 0.60 eV and (−1/−2) 0.08 eV below HSE06's conduction-band bottom.", "At a charge of −2, with one unpaired electron and 47% of the atoms' spin on one Zn and one Sr, it has 2 Zn at 2.46 Å and 4 Sr at 2.89 to 3.07 Å, where P had 2 Zn at 2.46 Å and 4 Sr at 2.94 to 3.05 Å, and lies 0.3 Å off the site. At a charge of −1, with two unpaired electrons and 35% of the atoms' spin on one Zn, it has 2 Zn at 2.44 Å and 4 Sr at 2.96 to 3.09 Å, where P had 2 Zn at 2.46 Å and 4 Sr at 2.94 to 3.05 Å. At a charge of 0, with one unpaired electron and 34% of the atoms' spin on one Zn, it has 2 Zn at 2.49 Å and 4 Sr at 2.91 to 3.17 Å, where P had 2 Zn at 2.46 Å and 4 Sr at 2.94 to 3.05 Å. At a charge of +1, it has 2 Zn at 2.46 Å and 5 Sr at 3.00 to 3.46 Å, where P had 2 Zn at 2.46 Å and 5 Sr at 2.94 to 3.61 Å. At a charge of +3, it has 2 Zn at 2.55 Å, 2 P at 2.70 to 2.90 Å and 3 Sr at 3.05 to 3.42 Å, where P had 2 Zn at 2.46 Å and 4 Sr at 2.94 to 3.05 Å (of which 2 Sr are now 3.69 to 3.79 Å away), and lies 1.2 Å off the site, and one Sr atom has moved 0.9 Å away from the defect's site.", "That near the conduction-band bottom, and at so high a charge, (−1/−2) may not lie in the gap at all, given the error of the correction for the cell's size.", "No charge more positive than +3 was calculated, though it may reach one, so a level may be missing. Each charge's spin was chosen at a k-point that splits degenerate levels, and in PBEsol unless another came close there, so a higher one may be the true one. Only the nearest neighbours are listed, so longer bonds may be left out."], "on_the_method": {"known_error": "This sort of defect wasn't checked systematically, but donors' levels deeper than 0.1 eV were 0.4 eV from measured ones on average, and anion vacancies' 0.2 eV."}}, "run_times": {"this_property": ["Our DFT code, r²SCAN DFPT permittivity and Born charges with their ground state (10 atoms, 120 k-points, 540-point k-mesh for the density and further k-points of its own for the field's response): 64 s on 16 vCPUs (AMD EPYC).", "Our DFT code, RPA@r²SCAN dielectric matrix at one q-point with its ground state (10 atoms, 4 k-points, 1,042 empty bands, 150 eV screening cutoff): 33 s on 16 vCPUs (Intel Xeon).", "Our DFT code, DD-RSH-CAM single point (10 atoms, 80 k-points): 68 s on 16 vCPUs (Intel Xeon).", "Our DFT code, r²SCAN single point, 2 runs (10 atoms): 15 s (160 k-points) and 18 s (48 k-points) on 4 vCPUs (AMD EPYC).", "Our DFT code, r²SCAN single point with band energies, 2 runs (10 atoms, 48 k-points): 11 s (bands at 8 k-points) and 24 s (bands at 66 k-points) on 4 vCPUs (AMD EPYC).", "Our DFT code, HSE06 single point (10 atoms, 80 k-points): 48 s on 16 vCPUs (AMD EPYC).", "Our DFT code, r²SCAN single point with band energies (10 atoms, 80 k-points, bands at 4 k-points): 19 s on 4 vCPUs (Intel Xeon).", "Our DFT code, r²SCAN DFPT Γ-point phonons, permittivity and Born charges with their ground state (10 atoms, 120 k-points, 540-point k-mesh for the density and further k-points of its own for the field's response): 68 s on 16 vCPUs (AMD EPYC).", "pydefect, finite-size charge corrections, 35 runs: 1 to 3 s each on 4 vCPUs, summing to 78 s.", "Its runs, timed or not, include those on the perfect crystal, and the semilocal search for the defect's structures."]}}